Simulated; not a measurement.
{"formula": "La5Sn2O12", "space_group": "C2/m", "property": "a calculation that gave no result", "of": {"calculation": "the phonons' Boltzmann equation", "settings": {"functional": "r2SCAN", "temperature": 300, "grain": 100}}, "method": {"name": "the phonons' Boltzmann equation, for the crystal as relaxed in r²SCAN", "program": "dft"}, "notes": ["The remaining notes are on the crystal's structure and ground state.", "Without a U, r²SCAN can turn an insulating oxide or halide with moments into a metal.", "r²SCAN can give a metal moments that are too large, or that the real one lacks, and can choose the wrong order."], "structure": {"cell": {"a": 13.099, "b": 6.216, "c": 7.751, "beta": 107.09}, "sites": [["La", "2a", 0, 0, 0], ["La", "4i", 0.3027, 0, 0.6605], ["La", "4i", 0.3055, 0, 0.1428], ["Sn", "4h", 0, 0.2431, 0.5], ["O", "4i", -0.0001, 0, 0.682], ["O", "4i", 0.4986, 0, 0.6788], ["O", "8j", 0.1556, 0.2482, 0.0757], ["O", "8j", 0.1632, 0.2655, 0.5834]], "relaxed_in": "r²SCAN", "starting_structure": "a calculated one from the Alexandria database"}, "ground_state": {"method": "r²SCAN", "program": "dft", "energy_above_hull_meV_per_atom": 64, "magnetic_order": "ferromagnetic"}, "notes_on_the_results": {"notes": ["The conductivity isn't settled, since in 2 of the first 2 pairs of displaced supercells the electrons settled with other magnetic moments than the crystal's at rest. The supercells have other k-points and another smearing than the ground state, which can change a metal's moments too."]}, "run_times": {"this_calculation": ["Drawing of randomly displaced supercells: 2 s on 4 vCPUs (Intel Xeon).", "r²SCAN single point, 4 runs (spin-polarised): from 70 s (57 atoms, 3×3×3 k-mesh) to 2.2 min (95 atoms, 12 k-points) on 16 vCPUs (AMD EPYC), summing to 6.6 min.", "Together these used 1.8 vCPU-hours."]}}